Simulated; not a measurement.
{"formula": "Fe3Zn22", "space_group": "C2/m", "property": "plasma frequency and Fermi velocity", "method": {"name": "r²SCAN", "program": "The DFT code and BoltzTraP2 26.3.1", "known_error": "In our tests on 28 metals, its plasma frequencies missed the measured ones by 13% in the median and were mostly too high, most of all in the magnets Fe and FeSn, at 1.7 and 2.6 times the measured."}, "notes": ["BoltzTraP2 interpolated the bands from 3419 irreducible k-points. The sums over the Fermi surface are at 300 K, without spin–orbit coupling. The plasma frequency is Drude's, unscreened. All electrons are taken to have one mean free path λ, which isn't calculated. Correlations that make electrons heavier are left out.", "These are the figures of the magnetic order that is given, and can change much with that order.", "The remaining notes are on the crystal's structure and ground state.", "r²SCAN puts the magnetic metals Cr, Fe and Co too low in energy beside many of their compounds, so one that has been made can seem unstable, most of all where that element is among its competing phases.", "r²SCAN can give a metal moments that are too large, or that the real one lacks, and can choose the wrong order."], "structure": {"cell": {"a": 13.061, "b": 7.496, "c": 7.616, "beta": 110.29}, "sites": [["Fe", "2a", 0, 0, 0], ["Fe", "4i", 0.3485, 0, 0.5604], ["Zn", "4h", 0, 0.318, 0.5], ["Zn", "4i", 0.0228, 0, 0.676], ["Zn", "4i", 0.1733, 0, 0.2849], ["Zn", "4i", 0.3146, 0, 0.8767], ["Zn", "4i", 0.3584, 0, 0.2275], ["Zn", "8j", 0.0451, 0.2919, 0.188], ["Zn", "8j", 0.1577, 0.1796, 0.9673], ["Zn", "8j", 0.1929, 0.1877, 0.5977]], "relaxed_in": "r²SCAN", "starting_structure": "a guess, made by putting other elements into another crystal's structure, and relaxing or resizing it with learned potentials"}, "values": {"plasma_frequency_eV": 4.58, "rms_fermi_velocity_1e5_m_per_s": 6.63, "resistivity_times_mean_free_path_1e-16_ohm_m2": 19.7, "lowest_plasma_frequency_eV": 4.2, "highest_plasma_frequency_eV": 4.88, "resistivity_times_mean_free_path_along_best_axis_1e-16_ohm_m2": 17.3, "resistivity_times_mean_free_path_along_worst_axis_1e-16_ohm_m2": 24.9, "spin_polarisation_of_current_percent": 73}, "ground_state": {"method": "r²SCAN", "program": "dft", "energy_above_hull_meV_per_atom": 11, "magnetic_order": "ferromagnetic"}, "notes_on_the_results": {"notes": ["The plasma frequency is 4.88 eV along b, 4.64 at 18° from a and 4.20 at 18° from the normal to the ab plane, with a root mean square of 4.58.", "The resistivity times λ is 17.3 × 10⁻¹⁶ Ω m² along b, 18.4 at 16° from a and 24.9 at 16° from the normal to the ab plane, with a harmonic mean of 19.7.", "The mean plasma frequency is 4.26 eV for the majority spin and 1.69 eV for the minority spin, which add in squares. In these sums the two spins have 0.08 and 0.17 states per eV and atom, with root-mean-square velocities of 10.8 and 2.98 × 10⁵ m/s. With one relaxation time, the current's spin polarisation is 73%, in favour of the majority spin."]}, "run_times": {"this_property": ["r²SCAN single point with band energies, 16 runs (25 atoms, 294 k-points, spin-polarised): from 99 s (bands at 404 k-points) to 5.1 min (bands at 570 k-points) on 16 vCPUs, summing to 50 min.", "BoltzTraP2, band interpolation and Boltzmann transport, 4 runs (25 atoms): from 13 s (16 bands, 72 irreducible k-points) to 31 s (18 bands, 1,214 irreducible k-points) on 4 vCPUs (AMD EPYC), summing to 79 s.", "BoltzTraP2, band interpolation and Boltzmann transport (25 atoms, 18 bands, 3,419 irreducible k-points): 93 s on 32 vCPUs (AMD EPYC).", "Together these used 14 vCPU-hours."]}}